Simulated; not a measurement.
{"formula": "BiAlV2O8", "space_group": "P-3m1", "property": "band gap under pressure", "method": {"name": "r²SCAN, from cells of slightly less and more volume with the shape and atoms relaxed, at 0 K", "program": "dft", "known_error": "In our tests of r²SCAN on nine mostly stiff crystals without moments, the gap's dE/d ln V was on average 1.0 eV from the measured one and its dE/dP 7 meV per GPa, though a soft crystal's error per GPa can be many times that."}, "notes": ["The slopes leave out spin–orbit coupling, which can change them.", "The remaining notes are on the crystal's structure and ground state.", "With spin–orbit coupling a gap in r²SCAN is usually too narrow, so it needn't be nearer the real one than the gap without."], "structure": {"cell": {"a": 5.452, "c": 6.202}, "sites": [["Bi", "1a", 0, 0, 0], ["Al", "1b", 0, 0, 0.5], ["V", "2d", "1/3", "2/3", 0.232], ["O", "2d", "1/3", "2/3", 0.969], ["O", "6i", 0.1564, 0.8436, 0.3095]], "relaxed_in": "r²SCAN", "starting_structure": "a calculated one from the Alexandria database"}, "values": {"gap_slope_with_pressure_meV_per_GPa": 10.6, "gap_slope_with_log_volume_eV": -1.25, "least_direct_gap_slope_with_log_volume_eV": -3.28, "hydrostatic_bulk_modulus_GPa": 118}, "ground_state": {"method": "r²SCAN", "program": "dft", "energy_above_hull_meV_per_atom": 74, "band_gap_eV": 2.97, "band_gap_with_spin_orbit_eV": 2.41, "magnetic_order": "none"}, "notes_on_the_results": {"notes": ["With 2% less and more volume (steps of 0.02 in ln V), and the shape and atoms relaxed, the pressure changes by +2.46 and −2.26 GPa, which is a bulk modulus of 118 GPa. Each 1% of volume changes a by 0.32% and c by 0.36%.", "The r²SCAN gap changes by +23 meV when squeezed and by −27 meV when stretched, so dE/d ln V is −1.25 eV and dE/dP is 10.6 meV per GPa.", "The least direct gap changes by +66 meV when squeezed and by −65 meV when stretched, so its dE/d ln V is −3.28 eV and its dE/dP is 27.8 meV per GPa.", "The remaining notes are on the crystal's structure and ground state.", "Without spin–orbit coupling, a wide gap in r²SCAN of an oxide of Bi is typically within about 10% of the measured edge of absorption."]}, "run_times": {"this_property": ["r²SCAN relaxation in a fixed cell, 5 runs (12 atoms, 288 k-points): from 4 s (2 steps) to 12 s (4 steps) on 16 vCPUs (AMD EPYC), summing to 42 s.", "r²SCAN single point with band energies, 3 runs (12 atoms, 72 k-points, bands at 45 k-points): 10 to 11 s each on 4 vCPUs (AMD EPYC), summing to 31 s.", "Together these used 13 vCPU-minutes."]}}